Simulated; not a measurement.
{"formula": "K2CeCuCl8", "space_group": "P-1", "property": "relaxed structure and formation energy", "method": {"name": "r²SCAN+U+rVV10 (U = 3 eV on Cu)", "program": "dft", "known_error": "On oxides, oxysalts and halides of mono- and divalent Cu in our tests, each left out of the fit of its elements' energies, it missed measured formation enthalpies by 0.02 eV per atom on average."}, "notes": ["The hull is built from a list of measured and predicted phases of these elements, in the same method. Most of those were relaxed by a learned potential and then loosely by DFT, which in a few left the potential's cell as it was.", "The energies of the metals with a U, and of O₂, F₂ and Cl₂, each have a shift that is fitted to measured formation enthalpies.", "A label such as Cl1 counts that element's sites, in the structure's order.", "The formation energy is relative to bcc K, fcc Ce, Cu's fitted energy and Cl₂'s fitted energy.", "Our list of phases has no other structure of this formula, so none was compared.", "Its gap is called direct or indirect in the zone of the magnetic cell, which is twice as large as the crystal's primitive cell and folds its bands.", "In our tests on five chlorides and bromides, the gap in r²SCAN with a U was up to 1.5 eV too narrow.", "r²SCAN+U+rVV10 can choose the wrong magnetic order, or give one to a crystal that really has none."], "caution": "Some of these results are doubtful; see the notes after them.", "structure": {"cell": {"a": 6.61, "b": 7.134, "c": 7.999, "alpha": 74.98, "beta": 71.73, "gamma": 73.32}, "sites": [["K", "2i", 0.4011, 0.3618, 0.3229], ["Ce", "1a", 0, 0, 0], ["Cu", "1b", 0, 0, 0.5], ["Cl", "2i", 0.1569, 0.6791, 0.5522], ["Cl", "2i", 0.239, 0.0406, 0.2002], ["Cl", "2i", 0.2008, 0.6287, 0.017], ["Cl", "2i", 0.2765, 0.0854, 0.6905]], "relaxed_in": "r²SCAN+U+rVV10 (U = 3 eV on Cu)", "before_relaxation": {"source": "a calculated one from the Alexandria database", "space_group": "P-1", "cell": {"a": 7.044, "b": 7.59, "c": 8.147, "alpha": 74.68, "beta": 71.99, "gamma": 69.56}, "sites": [["K", "2i", 0.398, 0.3488, 0.3322], ["Ce", "1a", 0, 0, 0], ["Cu", "1b", 0, 0, 0.5], ["Cl", "2i", 0.1824, 0.6914, 0.5398], ["Cl", "2i", 0.207, 0.0467, 0.2102], ["Cl", "2i", 0.2203, 0.6426, 0.0172], ["Cl", "2i", 0.2749, 0.0843, 0.7129]]}}, "values": {"formation_energy_eV_per_atom": -1.841, "energy_above_hull_meV_per_atom": 46, "band_gap_eV": 1.27, "gap_is_direct": true, "least_direct_gap_eV": 1.27, "density_g_per_cm3": 2.79, "volume_Å3_per_atom": 28.09, "magnetic_order": "antiferromagnetic", "kind_of_order_is_decided_in_this_method": true, "net_moment_μB_per_formula_unit": 0.0, "dimensions_of_bonding": 3, "is_polar": false, "nearest_neighbours_Å": {"Cu–Cl": 2.21, "Ce–Cl": 2.59, "K–Cl": 3.05}, "neighbours": {"K": "8 Cl at 3.05 to 3.58 Å", "Ce": "6 Cl (2 at 2.59, 2 at 2.62 and 2 at 2.69 Å) [CeCl₆ octahedron, angles 84 to 96°]", "Cu": "6 Cl (2 at 2.21, 2 at 2.42 and 2 at 2.98 Å) [CuCl₆ octahedron, uneven bonds, angles 82 to 98°]", "Cl1": "1 Cu at 2.21 Å and 3 K (1 at 3.05, 1 at 3.29 and 1 at 3.58 Å)", "Cl2": "1 Cu at 2.42 Å, 1 Ce at 2.69 Å and 1 K at 3.26 Å", "Cl3": "1 Ce at 2.59 Å and 2 K at 3.09 and 3.14 Å", "Cl4": "1 Ce at 2.62 Å, 1 Cu at 2.98 Å and 2 K at 3.10 and 3.30 Å"}, "shortest_distances_of_other_pairs_Å": {"K–Cu": 3.92, "Ce–Cu": 4.0}, "lowest_mixture_of_other_formulas": [{"formula": "K2CeCl6", "space_group": "P2_1/c", "share_of_atoms": 0.75, "formation_energy_eV_per_atom": -2.264, "structure_is_from": "Alexandria"}, {"formula": "CuCl2", "space_group": "C2/m", "share_of_atoms": 0.25, "formation_energy_eV_per_atom": -0.754, "structure_is_from": "the Materials Project"}], "energy_above_that_mixture_meV_per_atom": 46}, "notes_on_the_results": {"notes": ["DFT reaches this structure both by itself and after a learned potential has taken the relaxation's first steps. No distortion of lower symmetry was looked for, except any that an order of spins or orbitals brings, so the crystal may be unstable against one.", "Through its 6 Cl, Ce shares edges with 2 Cu. Through its 6 Cl, Cu shares edges with 2 Ce. That count leaves out K.", "Occupations of the d shells' natural orbitals, out of 1 for each spin, with U = 3 eV on Cu: Cu, majority 1.00 × 3, 0.99 × 2 and minority 1.00 × 3, 0.99, 0.45.", "The electrons with a U may settle in several states, and this is the lowest that a search found in this cell."]}, "run_times": {"relaxation_and_ground_state": ["The learned potential PET-MAD, first guess at the structure, which DFT may not use (12 atoms): 19 s on 4 vCPUs (AMD EPYC).", "r²SCAN+U+rVV10 single point, 25 runs (spin-polarised): from 15 s (12 atoms, 3×3×3 k-mesh, light settings) to 2.0 min (24 atoms, 72 k-points) on 16 vCPUs, summing to 15 min.", "r²SCAN+U+rVV10 single point, 4 runs (12 atoms, light settings): from 34 s (3×3×3 k-mesh) to 58 s (24 k-points, spin-polarised) on 4 vCPUs (Intel Xeon), summing to 3.3 min.", "r²SCAN+U+rVV10 search for the lowest filling of the orbitals, 3 runs (spin-polarised, light settings): from 40 s (12 atoms, 8 k-points) to 61 s (24 atoms, 4 k-points) on 4 vCPUs (Intel Xeon), summing to 2.4 min.", "r²SCAN+U+rVV10 relaxation, 3 runs (12 atoms, spin-polarised): from 40 s (3×3×3 k-mesh, 2 steps) to 4.3 min (60 k-points, 9 steps) on 16 vCPUs (Intel Xeon), summing to 7.2 min.", "r²SCAN+U+rVV10 single point with band energies, 2 runs (24 atoms, 72 k-points, spin-polarised): 2.2 min (bands at 95 k-points) and 3.3 min (bands at 53 k-points) on 16 vCPUs (Intel Xeon).", "Together these used 7.8 vCPU-hours."]}}